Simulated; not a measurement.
{"formula": "C5H5ON3", "space_group": "P-1", "property": "electric field gradients and quadrupole couplings", "method": {"name": "r²SCAN+rVV10", "program": "dft", "known_error": "In our tests on 74 crystals, 83 quadrupole couplings of various elements lay typically 10% from the measured ones, and within 25% four times in five, though small ones can be far off."}, "notes": ["The gradients are for atoms at rest. Vzz is the tensor's principal value of largest size. A coupling is the size of eQVzz/h, for the isotope's tabulated quadrupole moment Q (Stone, IAEA, INDC(NDS)-0833, 2021). A site's number counts its element's sites in the structure's order.", "Our tests had no ²H, and no ¹⁴N in a molecule. Where water or a CH₃, NH₃ or NH₄ group turns, a measured coupling is an average, and can be far smaller.", "The remaining notes are on the crystal's structure and ground state.", "In a crystal of molecules, the gap in r²SCAN+rVV10 was typically 35 to 45% narrower than by G₀W₀ in our tests."], "structure": {"cell": {"a": 5.027, "b": 5.658, "c": 9.717, "alpha": 97.32, "beta": 99.52, "gamma": 106.59}, "sites": [["C", "2i", 0.0115, 0.389, 0.2233], ["C", "2i", 0.0761, 0.4188, 0.7147], ["C", "2i", 0.2138, 0.4411, 0.1256], ["C", "2i", 0.2624, 0.8849, 0.6659], ["C", "2i", 0.3517, 0.6928, 0.6045], ["H", "2i", 0.0003, 0.231, 0.7371], ["H", "2i", 0.2044, 0.0768, 0.0966], ["H", "2i", 0.3391, 0.0745, 0.6461], ["H", "2i", 0.4255, 0.2701, 0.0039], ["H", "2i", 0.5022, 0.7268, 0.5352], ["O", "2i", 0.3048, 0.657, 0.1016], ["N", "2i", 0.08, 0.8441, 0.7515], ["N", "2i", 0.2577, 0.4593, 0.6278], ["N", "2i", 0.2847, 0.2461, 0.0702]], "relaxed_in": "r²SCAN+rVV10", "starting_structure": "a measured one from the Crystallography Open Database"}, "values": {"sites": {"C1": {"Vzz_1e21_V_per_m2": 2.55, "asymmetry": 0.56}, "C2": {"Vzz_1e21_V_per_m2": 3.46, "asymmetry": 0.63}, "C3": {"Vzz_1e21_V_per_m2": 3.51, "asymmetry": 0.27}, "C4": {"Vzz_1e21_V_per_m2": 3.31, "asymmetry": 0.64}, "C5": {"Vzz_1e21_V_per_m2": 3.33, "asymmetry": 0.55}, "H1": {"Vzz_1e21_V_per_m2": 2.68, "asymmetry": 0.06, "isotope": "2H", "quadrupole_coupling_size_MHz": 0.185, "highest_NQR_line_MHz": 0.142}, "H2": {"Vzz_1e21_V_per_m2": 3.55, "asymmetry": 0.14, "isotope": "2H", "quadrupole_coupling_size_MHz": 0.245, "highest_NQR_line_MHz": 0.192}, "H3": {"Vzz_1e21_V_per_m2": 2.69, "asymmetry": 0.09, "isotope": "2H", "quadrupole_coupling_size_MHz": 0.186, "highest_NQR_line_MHz": 0.144}, "H4": {"Vzz_1e21_V_per_m2": 2.85, "asymmetry": 0.19, "isotope": "2H", "quadrupole_coupling_size_MHz": 0.197, "highest_NQR_line_MHz": 0.157}, "H5": {"Vzz_1e21_V_per_m2": 2.68, "asymmetry": 0.07, "isotope": "2H", "quadrupole_coupling_size_MHz": 0.186, "highest_NQR_line_MHz": 0.143}, "O": {"Vzz_1e21_V_per_m2": -13.7, "asymmetry": 0.48, "isotope": "17O", "quadrupole_coupling_size_MHz": 8.47, "highest_NQR_line_MHz": 2.44}, "N1": {"Vzz_1e21_V_per_m2": -10.3, "asymmetry": 0.47, "Vzz_axis": "at 58° to its shortest bond (to C)", "isotope": "14N", "quadrupole_coupling_size_MHz": 5.11, "highest_NQR_line_MHz": 4.44}, "N2": {"Vzz_1e21_V_per_m2": -10.3, "asymmetry": 0.46, "Vzz_axis": "at 58° to its shortest bond (to C)", "isotope": "14N", "quadrupole_coupling_size_MHz": 5.11, "highest_NQR_line_MHz": 4.42}, "N3": {"Vzz_1e21_V_per_m2": -5.93, "asymmetry": 0.33, "Vzz_axis": "at 90° to the line to its nearest atom, an H", "isotope": "14N", "quadrupole_coupling_size_MHz": 2.93, "highest_NQR_line_MHz": 2.44}}}, "ground_state": {"method": "r²SCAN+rVV10", "program": "dft", "energy_above_hull_meV_per_atom": 203, "magnetic_order": "none"}, "notes_on_the_results": {"notes": ["By Löwdin's projections, N1's p orbital along the axis of Vzz holds 1.62 electrons, and the two across it 1.12 each on average; N2's p orbital along the axis of Vzz holds 1.62 electrons, and the two across it 1.12 each on average; N3's p orbital along the axis of Vzz holds 1.61 electrons, and the two across it 1.30 each on average. These counts move charge from anions to cations, so they compare only between sites with like neighbours, and to about 0.03 electron. In our tests such counts followed large changes of a gradient, but not always those of about 10%."]}, "run_times": {"this_property": ["r²SCAN+rVV10 single point with electric field gradients (28 atoms, 168 k-points): 10 s on 16 vCPUs (AMD EPYC).", "r²SCAN+rVV10 single point (28 atoms, 168 k-points): 17 s on 16 vCPUs (AMD EPYC).", "Together these used 7.2 vCPU-minutes."]}}